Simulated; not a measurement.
{"formula": "Ba8MgZn2", "space_group": "C2/m", "property": "Bader charges", "method": {"name": "r²SCAN, with Bader's analysis of the density", "program": "our DFT code", "known_error": "In our tests on over 100 crystals, our DFT code's and VASP's mean charges of an element differed by 0.01 e in the median, and by about 0.3 e at most, in perchlorates, where our DFT code's match a calculation with all the electrons."}, "notes": ["Sites are numbered by element in the order of the structure's list, and are given only where an element's atoms differ by 0.05 e or more.", "A Bader charge is not an oxidation state: in a salt it's usually smaller, and in an alloy it also counts how the atoms share the space.", "Our own script averages the atoms' charges, and gives any maximum of the density on a bond between two like atoms of a non-metal or metalloid to those atoms.", "Electrons between the atoms, as in an electride, count as an atom's unless the density has a maximum there."], "caution": "The crystal's structure or ground state is in some doubt; see the notes after the results.", "structure": {"cell": {"a": 21.464, "b": 6.02, "c": 8.463, "beta": 108.58}, "sites": [["Ba", "4i", 0.0974, 0, 0.4655], ["Ba", "4i", 0.1773, 0, 0.9735], ["Ba", "4i", 0.3021, 0, 0.676], ["Ba", "4i", 0.4598, 0, 0.2055], ["Mg", "2a", 0, 0, 0], ["Zn", "4i", 0.315, 0, 0.2926]], "relaxed_in": "r²SCAN", "starting_structure": "a calculated one from the Alexandria database"}, "values": {"mean_charges_e": {"Ba": 0.71, "Mg": -1.77, "Zn": -1.94}, "charges_of_unlike_sites_e": {"Ba1": 0.65, "Ba2": 0.8, "Ba3": 0.71, "Ba4": 0.66}, "mean_basin_volumes_Å3": {"Ba": 42.7, "Mg": 67.4, "Zn": 54.7}}, "ground_state": {"method": "r²SCAN", "program": "our DFT code", "energy_above_hull_meV_per_atom": 47, "magnetic_order": "ferromagnetic", "kind_of_order_is_decided_in_this_method": false}, "notes_on_the_results": {"notes": ["The remaining notes are on the crystal's structure and ground state.", "DFT often gives a metal weak moments that the real one lacks, so this one's may not be real."]}, "run_times": {"this_property": ["Our DFT code, r²SCAN single point with Bader charges (11 atoms, 200 k-points, spin-polarised): 1.9 min on 16 vCPUs (AMD EPYC)."]}}